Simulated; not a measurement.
{"formula": "Na5Al3F14", "space_group": "P4/mnc", "property": "relaxed structure and ground state", "method": {"name": "AM05", "program": "VASP 6.6.1", "in_general": "The crystal is relaxed with density functional theory in VASP, a plane-wave PAW code, using AM05, a GGA functional, with spin. DFT starts from a learned potential's guess (PET-MAD or PET-OMat) where that lies near the starting structure, and from the starting structure too where the guess goes far. A few collinear magnetic orders are tried wherever a moment survives, and the relaxation keeps the starting symmetry unless such an order lowers it. All this is at 0 K, for perfectly ordered crystals, without zero-point energy, spin–orbit coupling, a Hubbard U or long-range dispersion forces. VASP gives the energies, forces and stresses, and our own optimiser moves the atoms and the cell, with the stress corrected for the finite cutoff."}, "values": {"volume_Å3_per_atom": 12.07, "density_g_per_cm3": 2.89, "band_gap_eV": 6.7, "least_direct_gap_eV": 6.73, "magnetic_order": "none"}, "structure": {"cell": {"a": 7.097, "c": 10.541}, "sites": [["Na", "2a", 0, 0, 0], ["Na", "8g", 0.2255, 0.7255, 0.25], ["Al", "2b", 0, 0, 0.5], ["Al", "4c", 0, 0.5, 0], ["F", "4e", 0, 0, 0.3295], ["F", "8h", 0.2521, 0.5615, 0], ["F", "16i", 0.0337, 0.3205, 0.1196]], "relaxed_in": "AM05", "starting_structure": "a measured one from the Crystallography Open Database", "before_relaxation": {"space_group": "P4/mnc", "cell": {"a": 7.014, "c": 10.402}, "sites": [["Na", "2a", 0, 0, 0], ["Na", "8g", 0.2232, 0.7232, 0.25], ["Al", "2b", 0, 0, 0.5], ["Al", "4c", 0, 0.5, 0], ["F", "4e", 0, 0, 0.3289], ["F", "8h", 0.2523, 0.5642, 0], ["F", "16i", 0.0364, 0.3206, 0.1198]]}}, "measured": ["Measured at an unlisted temperature: a = 7.014 Å and c = 10.402 Å (Jacoboni et al., Journal of Solid State Chemistry, 1981; COD 9012139). The relaxed volume is 3.8% larger. In the measured cell, the relaxed fractional coordinates put every atom within 0.03 Å of its measured place."], "notes_on_the_results": {"notes": ["Relaxed Na₅Al₃F₁₄: space group P4/mnc, 44 atoms in the primitive cell, 12.07 Å³ per atom, 2.89 g/cm³", "Neighbours: Na1 has 8 F at 2.61 Å [distorted NaF₈ cube]. Na2 has 8 F (4 at 2.29 to 2.32 and 4 at 2.66 to 2.89 Å) [4 more F at 3.46 to 3.56 Å]. Al1 and Al2 have 6 F at 1.80 to 1.84 Å [AlF₆ octahedron]. F1 has 1 Al at 1.80 Å and 4 Na at 2.66 Å. F2 has 2 Al at 1.81 and 1.84 Å (152° apart) and 2 Na at 2.89 Å. F3 has 1 Al at 1.81 Å and 3 Na (1 at 2.29, 1 at 2.32 and 1 at 2.61 Å). The shortest Na–Al distance is 3.47 Å, Al–Al 3.55 Å and Na–Na 3.57 Å.", "Elemental F couldn't be calculated in AM05, so there is no formation energy.", "Magnetism: no moments survive from a start with parallel spins.", "Band gap (AM05): 6.70 eV, indirect, from M to Γ. The least direct gap is 6.73 eV, at Γ."]}, "run_times": {"this_calculation": ["The learned potential PET-MAD, first guess at the structure, which DFT may not use (44 atoms): 10 s on 4 vCPUs (Intel Xeon).", "VASP, AM05 single point, 2 runs (44 atoms): 2.4 min (18 k-points, spin-polarised, light settings) and 2.5 min (36 k-points) on 32 vCPUs.", "The learned potential PET-OMat, finite-difference Hessian to precondition DFT's relaxation (44 atoms): 11 s on 4 vCPUs (Intel Xeon).", "VASP, AM05 relaxation (44 atoms, 18 k-points, 4 steps): 5.0 min on 32 vCPUs (AMD EPYC).", "VASP, AM05 single point with band energies (44 atoms, 36 k-points, bands at 36 k-points): 3.8 min on 32 vCPUs (Intel Xeon).", "Together these used 7.3 vCPU-hours."]}}